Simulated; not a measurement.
{"formula": "CsAuSnSe3", "space_group": "C2/m", "property": "band gap", "method": {"name": "HSE06, without phonons or spin–orbit coupling, but for the values that name the coupling", "program": "dft", "known_error": "In our tests on 150 semiconductors to which it gave 1 to 4 eV, HSE06 missed the measured gap by 0.3 eV on average, and was up to about 1 eV too narrow in ionic ones."}, "notes": ["HSE06's band edges were sought on its k-mesh, at points where the ground state's bands lie at or near their edges, and where its own levels pointed to a narrower gap. So a place that symmetry doesn't fix is usually taken from those bands, and is only rough.", "The change that spin–orbit coupling makes to the gap is from HSE06 made self-consistent with it.", "Coordinates of k are in the reciprocal axes of the conventional cell."], "structure": {"cell": {"a": 14.27, "b": 7.828, "c": 7.651, "beta": 111.13}, "sites": [["Cs", "4i", 0.1538, 0, 0.7642], ["Au", "4g", 0, 0.2109, 0], ["Sn", "4i", 0.4199, 0, 0.623], ["Se", "4i", 0.3866, 0, 0.2665], ["Se", "8j", 0.1419, 0.2215, 0.2926]], "relaxed_in": "r²SCAN+rVV10", "starting_structure": "a calculated one from the Alexandria database"}, "values": {"band_gap_eV": 1.88, "gap_type": "indirect", "valence_top_at": "near k = (0.01, 0, 0.2)", "conduction_bottom_at": "zone-boundary point k = (0, 0, 0.5)", "least_direct_gap_eV": 1.93, "least_direct_gap_at": "Γ", "band_gap_with_spin_orbit_eV": 1.84, "least_direct_gap_with_spin_orbit_eV": 1.89}, "ground_state": {"method": "r²SCAN+rVV10", "program": "dft", "energy_above_hull_meV_per_atom": 18, "band_gap_eV": 1.34, "band_gap_with_spin_orbit_eV": 1.3, "magnetic_order": "none"}, "notes_on_the_results": {"notes": ["At their nearest, the two edges' k-points lie 0.26 Å⁻¹ apart."]}, "run_times": {"this_property": ["HSE06 single point with band energies (12 atoms, 48 k-points, bands at 5 k-points): 27 s on 32 vCPUs (AMD EPYC).", "HSE06 single point with band energies (12 atoms, 12 k-points, bands at 2 k-points): 24 s on 16 vCPUs (Intel Xeon).", "HSE06+SOC single point with band energies (12 atoms, 12 k-points, bands at 2 k-points): 46 s on 32 vCPUs (AMD EPYC).", "Together these used 45 vCPU-minutes."]}}